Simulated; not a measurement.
{"formula": "Sr2MgWO6", "space_group": "Fm-3m", "property": "Seebeck coefficient against doping and temperature", "of": {"carriers": "holes"}, "method": {"name": "Boltzmann equation at a constant relaxation time, on r²SCAN's bands with spin–orbit coupling", "program": "The DFT code and BoltzTraP2 26.3.1", "known_error": "In our only tests with gaps over 1 eV in r²SCAN, on three oxides and TiCoSb, whose gaps reach 2.2 eV, it fell short of all 14 measured coefficients, typically by a third."}, "notes": ["BoltzTraP2 interpolated the bands from 59 k-points that symmetry leaves distinct, and misses further points near the edges by about 1 meV.", "Each mass is that of one parabolic band with as many holes and the same conductivity or Seebeck coefficient.", "While one sign of carrier conducts, the coefficient depends on how the relaxation time changes with energy, and not on its length. The second set of values has scattering in proportion to the density of states, which in doped crystals missed measurements by more, nearly always falling short, and sometimes had the wrong sign.", "Doping only moves the Fermi level in the static crystal's bands, which is crude at 10²¹ per cm³. Phonon drag and polarons are left out, and whether the crystal can be so doped or so heated isn't calculated.", "The remaining notes are on the crystal's structure and ground state.", "A real form can lie above another if it is made at high pressure or temperature. DFT can also misrank two forms, as r²SCAN puts rutile above anatase, and hcp Co above bcc.", "In a wide-gap oxide of Ti, V, Nb, Ta, Mo or W, the gap in r²SCAN is typically 0 to 15% below the measured edge of absorption, by our tests."], "caution": "Some of these results are doubtful; see the notes after them.", "structure": {"cell": {"a": 7.911}, "sites": [["Sr", "8c", 0.25, 0.25, 0.25], ["Mg", "4a", 0, 0, 0], ["W", "4b", 0.5, 0.5, 0.5], ["O", "24e", 0.2581, 0, 0]], "relaxed_in": "r²SCAN", "starting_structure": "a calculated one from the Materials Project"}, "values": {"net_doping_per_cm3": [1e+18, 1e+19, 1e+20, 1e+21], "seebeck_coefficient_microvolt_per_K": {"300 K": [726, 528, 332, 154], "600 K": [811, 613, 415, 221], "900 K": [847, 649, 451, 253]}, "seebeck_coefficient_with_scattering_by_density_of_states_microvolt_per_K": {"300 K": [653, 455, 264, 115], "600 K": [771, 572, 376, 194], "900 K": [821, 623, 425, 232]}, "conductivity_over_relaxation_time_1e18_per_ohm_m_s": {"300 K": [0.014, 0.14, 1.4, 14], "600 K": [0.013, 0.13, 1.3, 13], "900 K": [0.013, 0.13, 1.3, 13]}, "fermi_level_below_the_valence_band_top_eV": {"300 K": [-0.15, -0.09, -0.02, 0.06], "600 K": [-0.35, -0.23, -0.11, 0.02], "900 K": [-0.58, -0.4, -0.22, -0.03]}, "conductivity_mass_in_electron_masses": {"300 K": [2.0, 2.0, 2.0, 2.1], "600 K": [2.1, 2.1, 2.1, 2.1], "900 K": [2.2, 2.2, 2.2, 2.2]}, "seebeck_mass_in_electron_masses": {"300 K": [6.0, 6.1, 6.1, 6.4], "600 K": [5.9, 5.9, 5.8, 5.7], "900 K": [5.2, 5.2, 5.2, 5.0]}, "highest_power_factor_over_relaxation_time_1e10_W_per_m_K2_s": {"300 K": 32, "600 K": 64, "900 K": 81}, "doping_at_that_power_factor_per_cm3": {"300 K": 1e+21, "600 K": 1e+21, "900 K": 1e+21}, "seebeck_coefficient_at_that_power_factor_microvolt_per_K": {"300 K": 154, "600 K": 221, "900 K": 253}, "gap_of_these_bands_eV": 3.29}, "ground_state": {"method": "r²SCAN", "program": "dft", "energy_above_hull_meV_per_atom": 6, "magnetic_order": "none"}, "notes_on_the_results": {"notes": ["The bands have a gap of 3.29 eV, against a gap of 3.31 eV without spin–orbit coupling.", "Within 0.3 eV of their top, the valence bands have maxima at Γ (one valley, shared by 2 bands) and at Γ (one valley, 0.02 eV lower).", "The highest power factor is sought among the dopings of 10¹⁷ to 10²¹ per cm³ that give the coefficient the carriers' own sign, and leave the Fermi level within 0.5 eV of the gap. At 300, 600 and 900 K it is still rising at one of those limits.", "The remaining notes are on the crystal's structure and ground state.", "The crystal lies 6 meV per atom above another structure of this formula, one from the Materials Project in space group I4/m."]}, "run_times": {"this_property": ["r²SCAN+SOC single point with band energies (10 atoms, 4×4×4 k-mesh, bands at 20 k-points): 12 s on 4 vCPUs (AMD EPYC).", "r²SCAN+SOC single point with band energies (10 atoms, 4×4×4 k-mesh, bands at 59 k-points): 10 s on 16 vCPUs (AMD EPYC).", "BoltzTraP2, band interpolation and Boltzmann transport (10 atoms, 10 bands, 59 irreducible k-points): 7 s on 4 vCPUs (AMD EPYC).", "BoltzTraP2, band interpolation and search for valleys (10 atoms, 10 bands, 59 irreducible k-points): 3 s on 4 vCPUs (AMD EPYC).", "Together these used 4.1 vCPU-minutes."]}}